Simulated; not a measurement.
{"formula": "ScZrAg6", "space_group": "C2/m", "property": "plasma frequency and Fermi velocity", "method": {"name": "r²SCAN", "program": "The DFT code and BoltzTraP2 26.3.1", "known_error": "In our tests on 28 metals, its plasma frequencies missed the measured ones by 13% in the median and were mostly too high, most of all in the magnets Fe and FeSn, at 1.7 and 2.6 times the measured."}, "notes": ["BoltzTraP2 interpolated the bands from 1018 irreducible k-points. The sums over the Fermi surface are at 300 K, without spin–orbit coupling. The plasma frequency is Drude's, unscreened. All electrons are taken to have one mean free path λ, which isn't calculated. Correlations that make electrons heavier are left out."], "values": {"plasma_frequency_eV": 3.85, "rms_fermi_velocity_1e5_m_per_s": 4.73, "resistivity_times_mean_free_path_1e-16_ohm_m2": 16.8, "lowest_plasma_frequency_eV": 2.86, "highest_plasma_frequency_eV": 4.69, "resistivity_times_mean_free_path_along_best_axis_1e-16_ohm_m2": 11.7, "resistivity_times_mean_free_path_along_worst_axis_1e-16_ohm_m2": 28.1}, "structure": {"cell": {"a": 9.036, "b": 4.279, "c": 8.576, "beta": 118.32}, "sites": [["Sc", "2a", 0, 0, 0], ["Zr", "2c", 0, 0, 0.5], ["Ag", "4i", 0.2489, 0, 0.374], ["Ag", "4i", 0.2508, 0, 0.8757], ["Ag", "4i", 0.5004, 0, 0.75]], "relaxed_in": "r²SCAN", "starting_structure": "a calculated one from the Alexandria database"}, "ground_state": {"method": "r²SCAN", "program": "dft", "energy_above_hull_meV_per_atom": 64, "magnetic_order": "none"}, "notes_on_the_results": {"notes": ["The plasma frequency is 4.69 eV along b, 3.78 at 2° from c and 2.86 at 2° from the normal to the bc plane, with a root mean square of 3.85. On their own k-mesh, these sums have 0.46 states per eV and atom at the Fermi level.", "The resistivity times λ is 11.7 × 10⁻¹⁶ Ω m² along b, 17.3 at 3° from c and 28.1 at 3° from the normal to the bc plane, with a harmonic mean of 16.8."]}, "run_times": {"this_property": ["r²SCAN single point with band energies, 5 runs (8 atoms, 375 k-points): from 9 s (bands at 418 k-points) to 24 s (bands at 320 k-points) on 16 vCPUs (Intel Xeon), summing to 95 s.", "BoltzTraP2, band interpolation and Boltzmann transport, 3 runs (8 atoms): from 5 s (5 bands, 148 irreducible k-points) to 13 s (6 bands, 1,018 irreducible k-points) on 4 vCPUs (Intel Xeon), summing to 24 s.", "Together these used 27 vCPU-minutes."]}}